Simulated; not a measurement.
{"formula": "YNi2Sn3", "space_group": "I4/mmm", "property": "relaxed structure and formation energy", "method": {"name": "r²SCAN", "program": "dft", "known_error": "On alloys and other crystals with few anions or none in our tests, it missed measured formation enthalpies by 0.05 eV per atom and volumes by 1.5% on average. Its competing phases and elements may have used any of our builds. Put on one zero, their energies agreed within 0.13 meV per atom in nine of ten, but about one magnetic run in fifty ended in another state."}, "notes": ["The values with spin–orbit coupling rest on a further run, with no atom moved. All the others leave it out.", "The hull is built from a list of measured and predicted phases of these elements, in the same method. Most of those were relaxed by a learned potential and then loosely by DFT, which in a few left the potential's cell as it was.", "In our tests the cohesive energies of 22 transition metals missed by 0.4 eV per atom on average, and a compound carries its elements' errors in proportion.", "The states at the Fermi level are averaged over about 0.1 eV.", "A label such as Ni1 counts that element's sites, in the structure's order.", "The formation energy is relative to hcp Y (ferromagnetic in r²SCAN, unlike the real metal; the moments lower that metal by about 40 meV per Y atom), ferromagnetic fcc Ni and grey Sn.", "Our list of phases has no other structure of this formula, so none was compared.", "r²SCAN puts grey tin, the reference for Sn, about 0.1 eV per atom too far below white tin, the metal (against the real difference in Mehl et al., arXiv:2010.07168). So a metal's formation energy can be about 0.1 eV too high for each Sn atom, as our fit to measured intermetallics also finds, with a wide scatter. That changes its energy above the hull only where elemental Sn is a competing phase."], "values": {"formation_energy_eV_per_atom": -0.439, "energy_above_hull_meV_per_atom": 31, "cohesive_energy_eV_per_atom": 4.31, "band_gap_eV": 0.0, "states_at_fermi_level_per_eV_per_atom": 0.47, "unenhanced_sommerfeld_coefficient_mJ_per_K2_per_mol_of_atoms": 1.1, "density_g_per_cm3": 7.58, "volume_Å3_per_atom": 20.54, "magnetic_order": "none", "formation_energy_with_spin_orbit_eV_per_atom": -0.438, "band_gap_with_spin_orbit_eV": 0.0, "states_at_fermi_level_with_spin_orbit_per_eV_per_atom": 0.47, "dimensions_of_bonding": 3, "is_polar": false, "nearest_neighbours_Å": {"Ni–Sn": 2.47, "Y–Ni": 3.17}, "neighbours": {"Y": "8 Ni (4 at 3.17 and 4 at 3.43 Å) and 8 Sn (4 at 3.26 and 4 at 3.45 Å) [1 more Sn at 3.56 Å]", "Ni1": "4 Sn at 2.54 Å, 4 Ni at 3.10 Å and 4 Y at 3.17 Å", "Ni2": "5 Sn (1 at 2.47 and 4 at 2.50 Å) and 4 Y at 3.43 Å", "Sn1": "5 Ni (1 at 2.47 and 4 at 2.54 Å) and 4 Y at 3.26 Å [1 more Y at 3.56 Å]", "Sn2": "2 Ni at 2.50 Å (123° apart), 5 Sn (1 at 2.89 and 4 at 3.10 Å) and 2 Y at 3.45 Å"}, "lowest_mixture_of_other_formulas": [{"formula": "YNiSn2", "space_group": "Pnma", "share_of_atoms": 0.667, "formation_energy_eV_per_atom": -0.6, "structure_is_from": "the Materials Project"}, {"formula": "NiSn", "space_group": "P6_3/mmc", "share_of_atoms": 0.333, "formation_energy_eV_per_atom": -0.21}], "energy_above_that_mixture_meV_per_atom": 31}, "structure": {"cell": {"a": 4.39, "c": 25.575}, "sites": [["Y", "4e", 0, 0, 0.1606], ["Ni", "4d", 0, 0.5, 0.25], ["Ni", "4e", 0, 0, 0.3964], ["Sn", "4e", 0, 0, 0.2999], ["Sn", "8g", 0, 0.5, 0.0566]], "relaxed_in": "r²SCAN", "before_relaxation": {"source": "a guess, made by putting other elements into a structure that a learned potential had relaxed, and scaling its cell", "space_group": "I4/mmm", "cell": {"a": 4.333, "c": 26.038}, "sites": [["Y", "4e", 0, 0, 0.1519], ["Ni", "4d", 0, 0.5, 0.25], ["Ni", "4e", 0, 0, 0.3993], ["Sn", "4e", 0, 0, 0.303], ["Sn", "8g", 0, 0.5, 0.0515]]}}, "notes_on_the_results": {"notes": ["DFT reaches this structure both by itself and after a learned potential has taken the relaxation's first steps. No distortion of lower symmetry was looked for, except any that an order of spins or orbitals brings, so the crystal may be unstable against one.", "No lower state came from starting with parallel or opposed spins."]}, "run_times": {"relaxation_and_ground_state": ["The learned potential PET-OMat, first guess at the structure, which DFT may not use (12 atoms): 8 s on 4 vCPUs (AMD EPYC).", "r²SCAN single point, 9 runs (12 atoms): from 14 s (128 k-points, light settings) to 34 s (400 k-points) on 4 vCPUs (Intel Xeon), summing to 3.5 min.", "r²SCAN single point, 3 runs (24 atoms, spin-polarised, light settings): from 22 s (64 k-points) to 49 s (100 k-points) on 16 vCPUs (Intel Xeon), summing to 1.8 min.", "r²SCAN relaxation (12 atoms, 144 k-points, 4 steps): 17 s on 16 vCPUs (Intel Xeon).", "r²SCAN relaxation (12 atoms, 81 k-points, 5 steps): 32 s on 4 vCPUs (Intel Xeon).", "r²SCAN single point with band energies (12 atoms, 243 k-points, bands at 127 k-points): 8 s on 16 vCPUs (AMD EPYC).", "r²SCAN single point with density of states (12 atoms, 147 k-points, 1,176-point k-mesh for the density of states): 7 s on 16 vCPUs (AMD EPYC).", "r²SCAN+SOC single point with density of states (12 atoms, 147 k-points, 1,176-point k-mesh for the density of states): 81 s on 16 vCPUs (Intel Xeon).", "Together these used 75 vCPU-minutes."]}}